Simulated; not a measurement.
{"formula": "PbCu(HF2)F4", "space_group": "P-1", "property": "band gap", "method": {"name": "HSE06, without phonons or spin–orbit coupling, but for the values that name the coupling", "program": "dft", "known_error": "In our tests on 80 compounds of Cu or Ag, HSE06 missed the measured gap by 0.35 eV on average, and was usually too narrow."}, "notes": ["The change that spin–orbit coupling makes to the gap is from HSE06 made self-consistent with it.", "In our tests on five halides of Tl or Pb, HSE06's gap with the coupling was 0.4 to 1.0 eV narrower than the measured one.", "Coordinates of k are in the reciprocal axes of the conventional cell."], "values": {"band_gap_eV": 2.39, "gap_type": "direct", "valence_top_at": "zone-boundary point k = (0.5, −0.5, 0)", "conduction_bottom_at": "zone-boundary point k = (0.5, −0.5, 0)", "least_direct_gap_eV": 2.39, "band_gap_with_spin_orbit_eV": 2.36, "least_direct_gap_with_spin_orbit_eV": 2.36}, "structure": {"cell": {"a": 4.403, "b": 4.941, "c": 5.714, "alpha": 96.33, "beta": 112.88, "gamma": 89.82}, "sites": [["Pb", "1a", 0, 0, 0], ["Cu", "1g", 0, 0.5, 0.5], ["H", "1e", 0.5, 0.5, 0], ["F", "2i", 0.1184, 0.619, 0.2674], ["F", "2i", 0.195, 0.1959, 0.4675], ["F", "2i", 0.4563, 0.7089, 0.9259]], "relaxed_in": "r²SCAN", "starting_structure": "a calculated one from the Alexandria database"}, "ground_state": {"method": "r²SCAN", "program": "dft", "energy_above_hull_meV_per_atom": 71, "band_gap_eV": 1.14, "band_gap_with_spin_orbit_eV": 1.11, "magnetic_order": "none"}, "run_times": {"this_property": ["HSE06 single point with band energies, 2 runs (9 atoms): 9 s (36 k-points, bands at 2 k-points) and 16 s (160 k-points, bands at 7 k-points) on 16 vCPUs (Intel Xeon).", "HSE06+SOC single point with band energies (9 atoms, 36 k-points, bands at 2 k-points): 72 s on 16 vCPUs (Intel Xeon).", "Together these used 26 vCPU-minutes."]}}